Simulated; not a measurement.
{"formula": "Bi", "space_group": "C2/m", "property": "vacancy", "of": {"defect": "Bi vacancy", "charge": 0}, "method": {"name": "r²SCAN+rVV10 supercell, relaxed in a fixed cell", "program": "dft", "known_error": "In 25 pure metals the vacancy's energy was 0.3 eV from the measured one on average and up to 1.1 eV off; no alloy or metallic compound was checked, and of magnetic compounds only two oxides, whose O vacancies were 0.3 and 0.9 eV too high."}, "notes": ["It is in a supercell of 48 atoms that repeats every 12.6 Å.", "Its cell was run without spin, so no moment was looked for.", "The values leave out spin–orbit coupling."], "caution": "Some of these results are doubtful; see the notes after them.", "values": {"formation_energy_with_its_atom_put_in_its_element_eV": 0.7, "the_same_with_no_atom_moved_eV": 1.14, "formation_energy_with_its_atom_put_in_this_form_of_it_eV": 0.77, "element_as": "rhombohedral Bi (space group R-3m)", "change_of_net_moment_muB": null}, "measured": ["Measured on Bi (rhombohedral, R-3m): vacancy formation energy 0.35 eV."], "structure": {"cell": {"a": 6.79, "b": 6.233, "c": 3.318, "beta": 109.23}, "sites": [["Bi", "4i", 0.2411, 0, 0.1223]], "relaxed_in": "r²SCAN+rVV10", "starting_structure": "a calculated one from the Materials Project"}, "ground_state": {"method": "r²SCAN+rVV10", "program": "dft", "energy_above_hull_meV_per_atom": 66, "magnetic_order": "none"}, "notes_on_the_results": {"notes": ["The energy with no atom moved is rough, since it adds the gain by relaxing as found on the relaxation's coarser k-points.", "Relaxing moves the nearest atoms: 6 Bi by between 1.48 Å inwards and 0.04 Å outwards. The distances that shorten by 0.4 Å or more, to under 3.6 Å, are 1 Bi–Bi from 4.34 to 3.32 Å and 2 Bi–Bi from 4.61 to 3.50 Å.", "The final run's finer k-points raised the vacancy's energy by 0.27 eV, which is included. The vacancy is set against the supercell relaxed without it, which lies 0.05 eV above the undistorted crystal. One Bi lies 7.6 Å away, about as far as the supercell reaches, yet its bond to one Bi, which is 4.7 Å from the defect, goes from 3.32 to 3.18 Å. So the distortion may be that of the defect and its copies together, and a lone one's may differ. A learned potential (PET-OMat) finds the crystal itself ready to distort, which may be its own error, so DFT started from the undistorted crystal. Other minima weren't looked for, and one may be lower.", "The remaining notes are on the crystal's structure and ground state.", "Started from a learned potential's guess instead, DFT relaxes the crystal into another form, with space group Pm-3m and 33.80 Å³ per atom, which is 13 meV per atom lower.", "Another structure of this formula, a measured one (COD 9009658) in space group R-3m, lies 66 meV per atom below the crystal."]}, "run_times": {"this_property": ["The learned potential PET-OMat, relaxations of a supercell with a vacancy (47 atoms, 1 defect position): 85 s on 16 vCPUs (AMD EPYC).", "r²SCAN+rVV10 relaxation in a fixed cell, 2 runs (12 k-points): 87 s (48 atoms, 8 steps) and 2.3 min (47 atoms, 13 steps) on 16 vCPUs (AMD EPYC).", "r²SCAN+rVV10 single point, 4 runs: from 16 s (2 atoms, 2,160 k-points) to 3.6 min (48 atoms, 90 k-points) on 16 vCPUs (AMD EPYC), summing to 7.1 min.", "r²SCAN+rVV10 single point (2 atoms, 288 k-points): 5 s on 4 vCPUs (AMD EPYC).", "Together these used 3.3 vCPU-hours.", "Its runs, timed or not, include those on the perfect crystal, but not any shared ones behind its element's energy."]}}